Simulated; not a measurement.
{"conductor": "Re (hcp)", "boundary": "(30-32)[1-210] symmetric tilt boundary", "disorientation_deg": 39, "series": ["The resistance of grain boundaries in Re (hcp): symmetric tilt about [1-210]", "The resistance of grain boundaries in Re (hcp): twins by 180° about the boundary's normal", "The resistance of the (30-32)[1-210] symmetric tilt boundary in hcp conductors"], "method": "Landauer transmission at zero bias between two semi-infinite perfect crystals, from plane-wave PAW DFT in our DFT code, in r²SCAN, PBEsol, LAK (the meta-GGA of Lebeda, Aschebrock and Kümmel) and PBEsol+SOC (with spin–orbit coupling), all on one structure. The junction's potential comes from a slab of 146 atoms, with about 15 Å or more of each crystal, k-points that span 38 Å or more, a Gaussian smearing of 0.1 eV and no search for lower electronic states. Each crystal's potential comes from a bulk run of its own. The plane waves fade out smoothly around 420 eV in r²SCAN, 330 eV in PBEsol, 570 eV in LAK and 330 eV in PBEsol+SOC. The conductance per area, G, is averaged over the electrons' energies at 300 K, with the atoms at rest, and is summed over 544 inequivalent k-points in r²SCAN, which the program refined. With G₁ and G₂ the perfect crystals' ballistic conductances, the specific resistance is 1/G − (1/G₁ + 1/G₂)/2, a formula that takes the arriving electrons' directions to be randomised. 1 fΩ m² is 10⁻¹⁵ Ω m². In r²SCAN, PBEsol, LAK and PBEsol+SOC we left out the program's second self-consistent run, at 300 K and on refined k-points.", "structure_found_by": "The clean boundary is flat, ordered and at 0 K. 692 trials on interatomic potentials, ranked by the learned potential PET-MAD, proposed its forms. r²SCAN relaxed the best in a periodic bicrystal, whose boundaries are about 12 Å apart, and this is the lowest that ended soundly, or the simplest that ties with it. It was then set between two perfect crystals at r²SCAN's lattice, which were held at the offset of that bicrystal's grains, and r²SCAN relaxed the 25 Å between them again, in a slab with about 7 Å or more of each.", "tests": "On 15 ordered grain boundaries in 11 conductors, 25 Å of each crystal in the slab changed the resistance by at most 0.5%. Relaxing a region about 10 Å thicker around each of those boundaries changed its resistance by at most 2%. As a second code, SIESTA with TBtrans repeated 200 of our smaller ordered boundaries in PBEsol, on the same structures and by the same formula. Of those, 95 had a guest, and 183 were drawn at random. It gave no result on 2 more. Our DFT code's whole resistance differed from SIESTA's by a median 1.3%, and by at most 20%.", "lab_check": "This method missed its lab check. As a share of what measured polycrystals show for each boundary crossed, which is itself uncertain by up to twofold, the median resistance of clean coincidence boundaries was about 90% in Al, 20% in Cu and 20% in Ni. Against less certain measurements it was about 50% in Au and 80% in Mo. Aluminium's coherent twin resisted 9 times as much as in its one measurement, in each of two programs. Earlier studies by this method missed too, as real boundaries in bulk metals resisted more than the calculated ones.", "doubts": ["Some of these results are doubtful; see the notes after them."], "results": {"r²SCAN": {"specific_resistance_fOhm_m2": 1.12, "conductance_per_fOhm_m2": 0.5065, "perfect_crystal's_ballistic_conductance_per_fOhm_m2": 1.17, "percent_of_channels_reflected": 56.6, "program's_estimate_of_the_k_sum's_error_in_the_conductance_percent": 0.7}, "PBEsol": {"specific_resistance_fOhm_m2": 1.06, "conductance_per_fOhm_m2": 0.5279, "perfect_crystal's_ballistic_conductance_per_fOhm_m2": 1.2, "percent_of_channels_reflected": 56.1, "program's_estimate_of_the_k_sum's_error_in_the_conductance_percent": 0.8}, "LAK": {"specific_resistance_fOhm_m2": 1.25, "conductance_per_fOhm_m2": 0.4607, "perfect_crystal's_ballistic_conductance_per_fOhm_m2": 1.08, "percent_of_channels_reflected": 57.4, "program's_estimate_of_the_k_sum's_error_in_the_conductance_percent": 0.8}, "PBEsol+SOC": {"specific_resistance_fOhm_m2": 1.22, "conductance_per_fOhm_m2": 0.4421, "perfect_crystal's_ballistic_conductance_per_fOhm_m2": 0.964, "percent_of_channels_reflected": 54.1, "program's_estimate_of_the_k_sum's_error_in_the_conductance_percent": 0.8}}, "range_across_methods_as_percent_of_their_mean": 15.9, "resistivity_that_one_such_boundary_across_a_line_every_10_nm_would_add_uOhm_cm": {"r²SCAN": 11.2, "PBEsol": 10.6, "LAK": 12.5, "PBEsol+SOC": 12.2}, "copper_calculated_likewise": {"boundary": "Σ5 (210)[001] symmetric tilt boundary", "specific_resistance_fOhm_m2": {"r²SCAN": 0.142, "PBEsol": 0.14, "LAK": 0.146}, "this_boundary's_over_that": {"r²SCAN": 7.9, "PBEsol": 7.6, "LAK": 8.6}}, "the_boundary": {"about": "In r²SCAN, for the clean boundary in the periodic bicrystal. A bond joins atoms within 3.32 Å. An atom is disturbed if its neighbours lie, as a root mean square, over a tenth of the shortest bond from their places in either grain.", "lattice_constants_A": [2.758, 2.758, 4.462], "energy_J_m2": 1.307, "excess_volume_A3_per_A2": 0.15, "repeat's_area_A2": 39.2, "the_boundary's_plane_is": "a glide plane", "disturbed_atoms_per_nm2": 30.6, "net_bonds_missing_per_nm2": 5.1, "shortest_distances_A": {"bicrystal": {"Re–Re": 2.45}, "bulk": {"Re–Re": 2.74}}}, "its_electrons": {"method": "r²SCAN", "percent_reflected_at_0.15_eV_below_the_Fermi_level_at_it_and_0.15_eV_above": [58, 57, 57], "least_and_most_Bader_charge_e": {"between_the_crystals": {"Re": [-0.05, 0.05]}, "in_the_lower_crystal": {"Re": 0.01}}}, "structure": {"repeat_in_the_plane_A": [[2.7583, 0.0, 0.0], [0.0, 14.2129, 0.0]], "lower_crystal": {"fills_the_heights_below_A": -0.299, "vectors_A": [[-2.7583, 0.0, 0.0], [0.0, -14.2129, 0.0], [1.3791, 5.0053, 0.7499]], "atoms_A": [["Re", 0.0, 2.369, 6.075], ["Re", 1.379, 4.738, 6.075]]}, "atoms_between_A": [["Re", 0.0, 4.969, 0.07], ["Re", 1.379, 7.34, 0.082], ["Re", 1.379, 9.97, 0.823], ["Re", 0.0, 12.346, 0.828], ["Re", 0.0, 0.77, 1.576], ["Re", 1.379, 3.143, 1.581], ["Re", 1.379, 5.78, 2.329], ["Re", 0.0, 8.142, 2.338], ["Re", 0.0, 10.775, 3.07], ["Re", 1.379, 13.148, 3.073], ["Re", 1.379, 1.58, 3.826], ["Re", 0.0, 3.949, 3.825], ["Re", 0.0, 6.579, 4.598], ["Re", 1.379, 8.944, 4.597], ["Re", 1.379, 11.563, 5.303], ["Re", 0.0, 13.961, 5.321], ["Re", 0.0, 2.387, 6.081], ["Re", 1.379, 4.743, 6.073], ["Re", 1.379, 7.387, 6.872], ["Re", 0.0, 9.732, 6.862], ["Re", 0.0, 12.35, 7.495], ["Re", 1.379, 0.591, 7.565], ["Re", 0.0, 5.529, 8.29], ["Re", 1.379, 3.161, 8.347], ["Re", 1.379, 10.562, 9.114], ["Re", 0.0, 8.207, 9.187], ["Re", 1.379, 13.164, 9.632], ["Re", 0.0, 1.384, 9.916], ["Re", 1.379, 6.218, 10.468], ["Re", 0.0, 3.949, 10.683], ["Re", 0.0, 11.581, 11.383], ["Re", 1.379, 9.197, 11.455], ["Re", 1.379, 0.059, 11.818], ["Re", 0.0, 7.166, 12.483], ["Re", 0.0, 2.091, 12.846], ["Re", 1.379, 4.475, 12.919], ["Re", 1.379, 11.055, 13.618], ["Re", 0.0, 13.324, 13.833], ["Re", 1.379, 8.491, 14.385], ["Re", 0.0, 6.057, 14.669], ["Re", 1.379, 1.1, 15.114], ["Re", 0.0, 3.455, 15.187], ["Re", 0.0, 10.268, 15.954], ["Re", 1.379, 12.635, 16.011], ["Re", 0.0, 7.697, 16.737], ["Re", 1.379, 5.244, 16.807], ["Re", 1.379, 2.626, 17.439], ["Re", 0.0, 0.28, 17.43], ["Re", 0.0, 11.85, 18.229], ["Re", 1.379, 9.494, 18.22], ["Re", 1.379, 6.854, 18.98], ["Re", 0.0, 4.457, 18.998], ["Re", 0.0, 1.837, 19.704], ["Re", 1.379, 13.685, 19.703], ["Re", 1.379, 11.056, 20.477], ["Re", 0.0, 8.686, 20.475], ["Re", 0.0, 6.042, 21.228], ["Re", 1.379, 3.668, 21.231], ["Re", 1.379, 1.036, 21.963], ["Re", 0.0, 12.887, 21.973], ["Re", 0.0, 10.249, 22.721], ["Re", 1.379, 7.877, 22.725], ["Re", 1.379, 5.239, 23.473], ["Re", 0.0, 2.864, 23.479], ["Re", 0.0, 0.233, 24.219], ["Re", 1.379, 12.076, 24.232]], "upper_crystal": {"fills_the_heights_above_A": 24.6, "vectors_A": [[2.7583, 0.0, 0.0], [0.0, 14.2129, 0.0], [-1.3791, -5.0053, 0.7499]], "atoms_A": [["Re", 0.0, 11.844, 18.226], ["Re", -1.379, 9.475, 18.226]]}}, "notes_on_the_results": {"doubts": ["In the transmission's longer slab r²SCAN leaves a force of 0.12 eV/Å on a relaxed atom."]}, "run_times": ["r²SCAN relaxation between two leads, in our DFT code (102 atoms): 21 s on one H100.", "r²SCAN transmission in our DFT code (146 atoms): 108 s on one H100.", "PBEsol transmission in our DFT code (146 atoms): 114 s on one H100.", "LAK transmission in our DFT code (146 atoms): 134 s on one H100.", "PBEsol+SOC transmission in our DFT code (146 atoms): 615 s on one H100."]}